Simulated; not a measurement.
{"formula": "Mg2FeGa3", "space_group": "Cmcm", "property": "plasma frequency and Fermi velocity", "method": {"name": "r²SCAN", "program": "The DFT code and BoltzTraP2 26.3.1", "known_error": "In our tests on 28 metals, its plasma frequencies missed the measured ones by 13% in the median and were mostly too high, most of all in the magnets Fe and FeSn, at 1.7 and 2.6 times the measured."}, "notes": ["BoltzTraP2 interpolated the bands from 1281 irreducible k-points. The sums over the Fermi surface are at 300 K, without spin–orbit coupling. The plasma frequency is Drude's, unscreened. All electrons are taken to have one mean free path λ, which isn't calculated. Correlations that make electrons heavier are left out.", "These are the figures of the magnetic order that is given, and can change much with that order.", "The remaining notes are on the crystal's structure and ground state.", "r²SCAN puts the magnetic metals Cr, Fe and Co too low in energy beside many of their compounds, so one that has been made can seem unstable, most of all where that element is among its competing phases.", "r²SCAN can give a metal moments that are too large, or that the real one lacks, and can choose the wrong order."], "values": {"plasma_frequency_eV": 4.65, "rms_fermi_velocity_1e5_m_per_s": 7.07, "resistivity_times_mean_free_path_1e-16_ohm_m2": 17.3, "lowest_plasma_frequency_eV": 4.15, "highest_plasma_frequency_eV": 5.17, "resistivity_times_mean_free_path_along_best_axis_1e-16_ohm_m2": 15.2, "resistivity_times_mean_free_path_along_worst_axis_1e-16_ohm_m2": 19.0, "spin_polarisation_of_current_percent": 49}, "structure": {"cell": {"a": 5.392, "b": 8.579, "c": 8.435}, "sites": [["Mg", "8f", 0, 0.3263, 0.0659], ["Fe", "4c", 0, 0.8412, 0.25], ["Ga", "4a", 0, 0, 0], ["Ga", "8g", 0.2356, 0.5903, 0.25]], "relaxed_in": "r²SCAN", "starting_structure": "a calculated one, made by putting other elements into a structure from the Materials Project or the Crystallography Open Database and relaxing it with the learned potential PET-OMat"}, "ground_state": {"method": "r²SCAN", "program": "dft", "energy_above_hull_meV_per_atom": 9, "magnetic_order": "ferromagnetic"}, "notes_on_the_results": {"notes": ["The plasma frequency is 5.17 eV along a, 4.56 along c and 4.15 along b, with a root mean square of 4.65.", "The resistivity times λ is 15.2 × 10⁻¹⁶ Ω m² along a, 18.0 along b and 19.0 along c, with a harmonic mean of 17.3.", "The mean plasma frequency is 4.01 eV for the majority spin and 2.34 eV for the minority spin, which add in squares. In these sums the two spins have 0.15 and 0.12 states per eV and atom, with root-mean-square velocities of 8.29 and 5.27 × 10⁵ m/s. With one relaxation time, the current's spin polarisation is 49%, in favour of the majority spin."]}, "run_times": {"this_property": ["r²SCAN single point with band energies, 8 runs (12 atoms, 500 k-points, spin-polarised): from 17 s (bands at 78 k-points) to 52 s (bands at 320 k-points) on 16 vCPUs (AMD EPYC), summing to 5.5 min.", "BoltzTraP2, band interpolation and Boltzmann transport, 4 runs (12 atoms, 13 bands): from 15 s (78 irreducible k-points) to 40 s (1,281 irreducible k-points) on 4 vCPUs (AMD EPYC), summing to 1.7 min.", "Together these used 94 vCPU-minutes."]}}